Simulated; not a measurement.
{"material": "CoSi₂ on BeTe(110)", "family": "semiconductors under one contact", "design": {"semiconductor": "BeTe", "face": "(110)", "contact": "CoSi2"}, "name": "CoSi₂ on BeTe(110)", "semiconductor": "BeTe", "semiconductor_face": "(110)", "contact": "CoSi2", "contact_structure": "fluorite type", "contact_space_group": "Fm-3m", "spin": "none, so any magnetic order is left out", "terminating_element": null, "segregated_element": null, "method": "Periodic cells of alternating semiconductor and contact, each with two interfaces and its own orientation of the contact, which takes the strain. The learned potential PET-MAD chose each cell's endings and arrangement. Our DFT code then relaxed all but the semiconductor's middle in r²SCAN (PAW, 480 eV). A barrier joins r²SCAN's Fermi level to the bulk's HSE06 band edges through the electrostatic potential in that middle, with spin–orbit coupling in the valence edge. It and the interface energy are means of the cell's two interfaces. The interface energy is against the bulk semiconductor and the strained contact, whose strain energy is the learned potential's, at the chemical potentials given, which are in the middle of any range that is left free, and against the pure element for any added atoms. That with no reservoir has each cell at the potentials that favour it least, of those that the two crystals allow. A relaxation has settled once its forces are under 0.12 eV/Å and the next step promises under 0.03 eV, or once they are under 0.35 eV/Å and two steps have gained under 0.03 eV.", "check_against_measurements": {"summary": "The calculated electron barriers were compared with 84 published values, for cleanly laid metals and a few silicides on 16 semiconductors, and their difference between two semiconductors under one contact was 0.42 eV off (root mean square), or 0.38 eV without two partly finished cases. Diamond, SiC, GaN and ZnO were then set aside, as their barriers had been 0.6 to 1.2 eV off in separate checks of changing the contact, and on the other eleven it was 0.30 eV off, against 0.58 eV for predicting none, with barriers that were 0.16 eV too low on average, and nearly 0.4 eV on ZnS, ZnTe and CdTe. The difference between two contacts on one III–V crystal was worse than predicting none, and so was that between two nitrides or other such compounds on Si or Ge. On Ge, counting a later comparison, six of the seven contacts that were calculated under 0.35 eV measure 0.49 to 0.60. The ordered alloys, InAs, GaSb, AlSb, AlP, BP, BAs, BeTe, CdSe, the polar faces of CdS, compound contacts on any of these but Si and Ge, hole barriers, interface energies and the effect of changing the face are unchecked.", "properties": {"electron barrier": {"bar": "missed, with an error in a change of 0.42 eV, against a bar of 0.40 and 1.50 for predicting no change, once two partly finished cases are counted", "least_change_taken_as_resolved": "0.45 eV"}}, "failed": {"a barrier's change between two contacts on one III–V crystal": "an error in a change of 0.22 eV, against a bar of 0.40 and 0.17 for predicting no change", "a barrier's change between two nitrides or other such compounds on Si or Ge": "an error in a change of 0.36 eV, against a bar of 0.40 and 0.26 for predicting no change"}}, "notes": ["every interface is clean and at 0 K; the search lets the outer 3 to 4 Å of each crystal mix, which for a reactive metal can take up most or all of the contact, as that may be only 11 Å thick", "the search is short and can miss the lowest arrangement, and the barriers have no image lowering or band bending", "the k-mesh is shifted to leave out the zone's centre, so states at a band's very edge aren't sampled; a negative barrier means that the Fermi level lies in the band, and its size is rough", "VASP supplied the band edges' small steps from the k-mesh to the true extrema, and the spin–orbit shift"], "caution": "Some of these results are doubtful; see the notes after them.", "electron_barrier_eV": 1.74, "hole_barrier_eV": 0.67, "hse06_band_gap_eV": 2.41, "interface_energy_J_per_m2": 1.68, "interface_energy_with_no_reservoir_J_per_m2": 1.97, "values_are": "means over the cells", "cells_without_a_result": 0, "barrier_standard_error_eV": 0.08, "barrier_standard_error_is": "from these cells' scatter", "chemical_potentials_against_the_elements_eV": {"Be": -0.47, "Te": -0.47, "Co": -0.62, "Si": -0.31}, "cells": [{"contact_face": "(100)", "contact_strains_percent": [6.5, 0.4], "area_angstrom2": 90.6, "formula": "Be48Co36Si60Te52", "electron_barrier_eV": 1.92, "hole_barrier_eV": 0.49, "interface_energy_J_per_m2": 1.77, "rough_electron_barriers_at_the_semiconductors_upper_and_lower_faces_from_the_field_in_its_middle_eV": [2.03, 1.81], "k_mesh": [4, 2, 1], "largest_force_eV_per_angstrom": 0.075, "relaxation_settled": true, "thickest_mixed_layer_angstrom": 0.2, "contact_atoms": 96, "contact_atoms_over_3.6_angstrom_from_the_semiconductors": 62, "structure_from_the_learned_potential": {"lattice_angstrom": [[8.005, 0.0, 0.0], [0.0, 11.32, 0.0], [2.026, -5.309, 39.353]], "species": ["Co", "Co", "Co", "Co", "Co", "Co", "Si", "Si", "Si", "Si", "Si", "Si", "Si", "Si", "Si", "Si", "Si", "Si", "Be", "Co", "Co", "Co", "Co", "Co", "Co", "Be", "Be", "Te", "Te", "Te", "Te", "Te", "Te", "Be", "Be", "Te", "Te", "Be", "Be", "Be", "Be", "Be", "Be", "Te", "Te", "Te", "Te", "Te", "Te", "Te", "Te", "Be", "Be", "Be", "Be", "Te", "Te", "Te", "Te", "Be", "Be", "Be", "Be", "Te", "Te", "Te", "Te", "Be", "Be", "Be", "Be", "Te", "Te", "Te", "Te", "Be", "Be", "Be", "Be", "Te", "Te", "Te", "Te", "Be", "Be", "Be", "Be", "Te", "Te", "Te", "Te", "Be", "Be", "Be", "Be", "Te", "Te", "Te", "Te", "Be", "Be", "Be", "Be", "Te", "Te", "Te", "Te", "Be", "Be", "Be", "Be", "Be", "Be", "Te", "Be", "Be", "Te", "Te", "Te", "Te", "Te", "Te", "Te", "Be", "Co", "Co", "Co", "Co", "Co", "Co", "Si", "Si", "Si", "Si", "Si", "Si", "Si", "Si", "Si", "Si", "Si", "Si", "Co", "Co", "Co", "Co", "Co", "Co", "Si", "Si", "Si", "Si", "Si", "Si", "Si", "Si", "Si", "Si", "Si", "Si", "Co", "Co", "Co", "Co", "Co", "Co", "Si", "Si", "Si", "Si", "Si", "Si", "Si", "Si", "Si", "Si", "Si", "Si", "Co", "Co", "Co", "Co", "Co", "Co", "Si", "Si", "Si", "Si", "Si", "Si", "Si", "Si", "Si", "Si", "Si", "Si"], "cartesian_positions_angstrom": [[8.008, 1.967, -15.947], [0.008, 9.552, -15.967], [4.008, 5.927, -15.874], [4.011, 9.584, -15.934], [4.006, 2.066, -15.858], [8.011, 5.851, -15.788], [0.009, 3.769, -14.705], [2.01, 9.557, -14.749], [6.015, 9.557, -14.749], [5.89, 5.978, -14.561], [4.012, 3.995, -14.623], [2.13, 5.977, -14.561], [4.009, 11.492, -14.58], [8.012, 11.454, -14.598], [0.008, 7.796, -14.548], [1.994, 1.97, -14.54], [6.026, 1.97, -14.54], [4.01, 7.785, -14.475], [8.011, 5.686, -13.491], [1.942, 3.993, -13.42], [6.075, 3.992, -13.421], [6.01, 11.317, -13.364], [2.0, 11.317, -13.364], [6.079, 7.862, -13.256], [1.94, 7.86, -13.256], [5.913, 2.148, -12.114], [2.118, 2.147, -12.115], [8.009, 10.314, -12.001], [4.005, 10.377, -11.999], [4.009, 3.948, -11.85], [8.011, 3.969, -11.738], [2.015, 7.111, -10.312], [5.998, 7.106, -10.312], [4.005, 5.731, -10.025], [8.01, 5.777, -9.967], [6.016, 1.403, -9.82], [1.996, 1.404, -9.821], [8.008, 11.346, -9.804], [4.005, 11.377, -9.788], [2.008, 8.402, -8.13], [6.0, 8.4, -8.131], [6.007, 2.928, -7.934], [2.001, 2.928, -7.934], [4.005, 4.319, -8.011], [8.007, 4.324, -7.984], [0.002, 9.81, -7.973], [4.007, 9.817, -7.972], [6.004, 7.075, -6.004], [6.004, 1.415, -6.004], [2.001, 7.075, -6.004], [2.001, 1.415, -6.004], [0.0, 0.0, -6.004], [0.0, 5.66, -6.004], [4.002, 0.0, -6.004], [4.002, 5.66, -6.004], [0.0, 9.905, -4.002], [0.0, 4.245, -4.002], [4.002, 9.905, -4.002], [4.002, 4.245, -4.002], [2.001, 2.83, -4.002], [2.001, 8.49, -4.002], [6.004, 2.83, -4.002], [6.004, 8.49, -4.002], [2.001, 1.415, -2.001], [2.001, 7.075, -2.001], [6.004, 1.415, -2.001], [6.004, 7.075, -2.001], [4.002, 5.66, -2.001], [4.002, 0.0, -2.001], [0.0, 5.66, -2.001], [0.0, 0.0, -2.001], [4.002, 4.245, 0.0], [4.002, 9.905, 0.0], [0.0, 4.245, 0.0], [0.0, 9.905, 0.0], [6.004, 8.49, 0.0], [6.004, 2.83, 0.0], [2.001, 8.49, 0.0], [2.001, 2.83, 0.0], [6.004, 7.075, 2.001], [6.004, 1.415, 2.001], [2.001, 7.075, 2.001], [2.001, 1.415, 2.001], [0.0, 0.0, 2.001], [0.0, 5.66, 2.001], [4.002, 0.0, 2.001], [4.002, 5.66, 2.001], [0.0, 9.905, 4.002], [0.0, 4.245, 4.002], [4.002, 9.905, 4.002], [4.002, 4.245, 4.002], [2.001, 2.83, 4.002], [2.001, 8.49, 4.002], [6.004, 2.83, 4.002], [6.004, 8.49, 4.002], [2.001, 1.415, 6.004], [2.001, 7.075, 6.004], [6.004, 1.415, 6.004], [6.004, 7.075, 6.004], [4.002, 5.66, 6.004], [4.002, 0.0, 6.004], [0.0, 5.66, 6.004], [0.0, 0.0, 6.004], [7.998, 9.826, 7.926], [4.002, 9.826, 7.927], [4.012, 4.312, 8.021], [7.994, 4.312, 8.022], [1.999, 2.92, 7.958], [6.002, 2.842, 8.046], [1.997, 8.436, 8.09], [6.0, 8.427, 8.095], [7.942, 11.34, 9.755], [4.054, 11.34, 9.756], [1.994, 1.349, 9.857], [3.978, 5.837, 9.984], [0.01, 5.83, 9.991], [5.996, 1.389, 10.04], [1.996, 7.219, 10.255], [6.0, 7.19, 10.266], [3.957, 4.104, 11.73], [7.969, 4.088, 11.732], [8.037, 10.185, 11.923], [4.01, 10.184, 11.924], [1.982, 2.537, 11.93], [2.018, 8.408, 13.068], [6.02, 8.324, 13.083], [2.029, 0.184, 13.179], [6.032, 0.211, 13.18], [5.947, 4.223, 13.282], [1.943, 4.263, 13.326], [0.038, 0.469, 14.401], [4.034, 0.465, 14.401], [0.015, 8.105, 14.366], [4.024, 8.105, 14.365], [2.024, 6.338, 14.33], [6.019, 6.274, 14.352], [2.063, 2.221, 14.341], [6.066, 2.244, 14.399], [7.936, 4.343, 14.446], [3.96, 4.343, 14.449], [6.034, 9.906, 14.66], [2.03, 9.904, 14.692], [4.052, 2.367, 15.67], [0.071, 2.371, 15.672], [0.011, 6.259, 15.677], [4.021, 6.261, 15.68], [0.025, 9.93, 15.822], [4.032, 9.928, 15.821], [6.033, 9.934, 17.087], [6.022, 6.214, 16.939], [6.055, 2.378, 16.933], [2.031, 9.931, 17.097], [2.018, 6.219, 16.928], [2.055, 2.381, 16.932], [4.05, 0.532, 17.06], [4.033, 8.047, 17.101], [4.036, 4.305, 16.99], [0.047, 0.535, 17.06], [0.027, 8.046, 17.099], [0.033, 4.306, 16.991], [2.028, 8.047, 18.363], [2.033, 4.295, 18.233], [2.05, 0.524, 18.317], [6.032, 8.049, 18.36], [6.035, 4.286, 18.236], [6.052, 0.526, 18.32], [4.034, 8.073, 19.613], [4.036, 4.284, 19.518], [4.05, 0.506, 19.579], [0.03, 8.073, 19.613], [0.035, 4.283, 19.518], [0.048, 0.506, 19.579], [2.038, 9.958, 19.659], [2.034, 6.141, 19.599], [2.034, 2.425, 19.584], [6.04, 9.959, 19.664], [6.037, 6.14, 19.606], [6.036, 2.422, 19.589], [0.019, 6.157, 20.865], [0.043, 2.396, 20.853], [0.04, 9.963, 20.935], [4.046, 6.157, 20.864], [4.02, 2.397, 20.852], [4.032, 9.963, 20.934], [2.035, 6.123, 22.094], [2.036, 2.356, 22.12], [2.038, 9.969, 22.167], [6.037, 6.187, 22.139], [6.037, 2.426, 22.098], [6.04, 9.989, 22.177], [0.008, 8.037, 22.225], [0.024, 4.273, 22.146], [0.054, 0.548, 22.237], [4.056, 8.037, 22.225], [4.048, 4.273, 22.146], [4.013, 0.548, 22.236]]}, "structure_relaxed_in_r2scan": {"lattice_angstrom": [[8.005, 0.0, 0.0], [0.0, 11.32, 0.0], [2.049, -5.257, 39.35]], "species": ["Co", "Co", "Co", "Co", "Co", "Co", "Si", "Si", "Si", "Si", "Si", "Si", "Si", "Si", "Si", "Si", "Si", "Si", "Be", "Co", "Co", "Co", "Co", "Co", "Co", "Be", "Be", "Te", "Te", "Te", "Te", "Te", "Te", "Be", "Be", "Te", "Te", "Be", "Be", "Be", "Be", "Be", "Be", "Te", "Te", "Te", "Te", "Te", "Te", "Te", "Te", "Be", "Be", "Be", "Be", "Te", "Te", "Te", "Te", "Be", "Be", "Be", "Be", "Te", "Te", "Te", "Te", "Be", "Be", "Be", "Be", "Te", "Te", "Te", "Te", "Be", "Be", "Be", "Be", "Te", "Te", "Te", "Te", "Be", "Be", "Be", "Be", "Te", "Te", "Te", "Te", "Be", "Be", "Be", "Be", "Te", "Te", "Te", "Te", "Be", "Be", "Be", "Be", "Te", "Te", "Te", "Te", "Be", "Be", "Be", "Be", "Be", "Be", "Te", "Be", "Be", "Te", "Te", "Te", "Te", "Te", "Te", "Te", "Be", "Co", "Co", "Co", "Co", "Co", "Co", "Si", "Si", "Si", "Si", "Si", "Si", "Si", "Si", "Si", "Si", "Si", "Si", "Co", "Co", "Co", "Co", "Co", "Co", "Si", "Si", "Si", "Si", "Si", "Si", "Si", "Si", "Si", "Si", "Si", "Si", "Co", "Co", "Co", "Co", "Co", "Co", "Si", "Si", "Si", "Si", "Si", "Si", "Si", "Si", "Si", "Si", "Si", "Si", "Co", "Co", "Co", "Co", "Co", "Co", "Si", "Si", "Si", "Si", "Si", "Si", "Si", "Si", "Si", "Si", "Si", "Si"], "cartesian_positions_angstrom": [[8.012, 1.943, -15.95], [0.016, 9.532, -15.956], [4.022, 5.883, -15.874], [4.019, 9.535, -15.894], [4.009, 2.034, -15.864], [8.028, 5.81, -15.798], [-0.012, 3.76, -14.728], [2.012, 9.475, -14.738], [6.029, 9.472, -14.738], [5.925, 5.919, -14.6], [4.0, 3.96, -14.648], [2.124, 5.93, -14.598], [4.001, 11.469, -14.617], [8.004, 11.436, -14.63], [0.016, 7.754, -14.579], [1.994, 1.926, -14.576], [6.028, 1.921, -14.576], [4.021, 7.712, -14.45], [8.029, 5.716, -13.475], [1.916, 3.945, -13.436], [6.075, 3.93, -13.43], [6.009, 11.284, -13.384], [1.99, 11.284, -13.383], [6.132, 7.759, -13.238], [1.904, 7.767, -13.236], [5.862, 2.123, -12.128], [2.137, 2.146, -12.123], [8.002, 10.335, -12.009], [4.002, 10.502, -11.994], [4.0, 3.945, -11.865], [8.003, 3.994, -11.746], [2.011, 7.108, -10.321], [5.997, 7.108, -10.321], [4.004, 5.725, -10.031], [8.006, 5.771, -9.956], [6.021, 1.409, -9.812], [1.979, 1.409, -9.814], [8.002, 11.338, -9.806], [4.001, 11.403, -9.763], [2.006, 8.405, -8.119], [5.999, 8.405, -8.119], [6.008, 2.927, -7.935], [1.996, 2.926, -7.936], [4.002, 4.315, -8.008], [8.005, 4.323, -7.977], [0.0, 9.812, -7.976], [4.002, 9.821, -7.977], [6.004, 7.075, -6.004], [6.004, 1.415, -6.004], [2.001, 7.075, -6.004], [2.001, 1.415, -6.004], [0.0, 0.0, -6.004], [0.0, 5.66, -6.004], [4.002, 0.0, -6.004], [4.002, 5.66, -6.004], [0.0, 9.905, -4.002], [0.0, 4.245, -4.002], [4.002, 9.905, -4.002], [4.002, 4.245, -4.002], [2.001, 2.83, -4.002], [2.001, 8.49, -4.002], [6.004, 2.83, -4.002], [6.004, 8.49, -4.002], [2.001, 1.415, -2.001], [2.001, 7.075, -2.001], [6.004, 1.415, -2.001], [6.004, 7.075, -2.001], [4.002, 5.66, -2.001], [4.002, 0.0, -2.001], [0.0, 5.66, -2.001], [0.0, 0.0, -2.001], [4.002, 4.245, 0.0], [4.002, 9.905, 0.0], [0.0, 4.245, 0.0], [0.0, 9.905, 0.0], [6.004, 8.49, 0.0], [6.004, 2.83, 0.0], [2.001, 8.49, 0.0], [2.001, 2.83, 0.0], [6.004, 7.075, 2.001], [6.004, 1.415, 2.001], [2.001, 7.075, 2.001], [2.001, 1.415, 2.001], [0.0, 0.0, 2.001], [0.0, 5.66, 2.001], [4.002, 0.0, 2.001], [4.002, 5.66, 2.001], [0.0, 9.905, 4.002], [0.0, 4.245, 4.002], [4.002, 9.905, 4.002], [4.002, 4.245, 4.002], [2.001, 2.83, 4.002], [2.001, 8.49, 4.002], [6.004, 2.83, 4.002], [6.004, 8.49, 4.002], [2.001, 1.415, 6.004], [2.001, 7.075, 6.004], [6.004, 1.415, 6.004], [6.004, 7.075, 6.004], [4.002, 5.66, 6.004], [4.002, 0.0, 6.004], [0.0, 5.66, 6.004], [0.0, 0.0, 6.004], [7.984, 9.824, 7.93], [3.981, 9.827, 7.935], [4.01, 4.314, 8.027], [7.996, 4.313, 8.028], [2.006, 2.923, 7.963], [6.011, 2.85, 8.014], [1.974, 8.428, 8.092], [5.979, 8.423, 8.096], [7.966, 11.348, 9.749], [4.084, 11.345, 9.762], [2.003, 1.354, 9.86], [3.927, 5.811, 10.025], [-0.049, 5.786, 10.045], [6.014, 1.413, 9.981], [1.944, 7.185, 10.274], [5.956, 7.168, 10.282], [3.817, 4.097, 11.793], [7.754, 4.043, 11.8], [8.168, 10.18, 11.898], [4.16, 10.16, 11.896], [1.864, 2.482, 11.969], [1.848, 8.312, 13.052], [5.854, 8.265, 13.058], [2.172, 0.09, 13.121], [6.168, 0.096, 13.134], [5.73, 4.085, 13.436], [1.735, 4.077, 13.454], [0.172, 0.422, 14.342], [4.188, 0.432, 14.328], [-0.084, 8.072, 14.353], [3.92, 8.072, 14.355], [1.913, 6.3, 14.336], [5.931, 6.286, 14.363], [2.234, 2.058, 14.295], [6.254, 2.084, 14.316], [7.72, 4.399, 14.476], [3.724, 4.386, 14.489], [6.022, 9.837, 14.635], [2.003, 9.834, 14.653], [4.306, 2.421, 15.526], [0.318, 2.433, 15.528], [-0.076, 6.253, 15.71], [3.931, 6.247, 15.701], [0.006, 9.948, 15.792], [4.005, 9.947, 15.777], [6.012, 9.951, 17.052], [5.944, 6.233, 16.933], [6.236, 2.398, 16.872], [2.018, 9.954, 17.061], [1.943, 6.243, 16.925], [2.235, 2.403, 16.881], [4.136, 0.583, 16.983], [4.02, 8.074, 17.076], [4.092, 4.294, 16.986], [0.135, 0.588, 16.988], [0.015, 8.076, 17.084], [0.085, 4.296, 16.987], [2.022, 8.07, 18.34], [2.086, 4.292, 18.21], [2.131, 0.576, 18.261], [6.018, 8.068, 18.341], [6.086, 4.279, 18.214], [6.136, 0.575, 18.259], [4.023, 8.092, 19.583], [4.081, 4.299, 19.504], [4.124, 0.531, 19.53], [0.024, 8.09, 19.584], [0.082, 4.296, 19.503], [0.114, 0.531, 19.532], [2.068, 10.001, 19.632], [2.06, 6.153, 19.593], [2.085, 2.438, 19.594], [6.07, 10.0, 19.636], [6.063, 6.149, 19.594], [6.09, 2.434, 19.6], [0.043, 6.174, 20.856], [0.095, 2.414, 20.863], [0.069, 9.992, 20.899], [4.077, 6.176, 20.856], [4.077, 2.414, 20.859], [4.067, 9.994, 20.898], [2.061, 6.156, 22.09], [2.084, 2.372, 22.118], [2.066, 9.974, 22.145], [6.063, 6.197, 22.133], [6.085, 2.434, 22.103], [6.069, 10.006, 22.157], [0.038, 8.075, 22.201], [0.048, 4.297, 22.16], [0.08, 0.554, 22.228], [4.077, 8.077, 22.201], [4.081, 4.298, 22.16], [4.059, 0.554, 22.228]]}}, {"contact_face": "(100)", "contact_strains_percent": [6.5, 0.4], "area_angstrom2": 90.6, "formula": "Be54Co39Si61Te56", "electron_barrier_eV": 1.65, "hole_barrier_eV": 0.76, "interface_energy_J_per_m2": 2.01, "k_mesh": [6, 2, 1], "largest_force_eV_per_angstrom": 0.089, "relaxation_settled": true, "thickest_mixed_layer_angstrom": 0.0, "contact_atoms": 100, "contact_atoms_over_3.6_angstrom_from_the_semiconductors": 66, "structure_from_the_learned_potential": {"lattice_angstrom": [[0.0, 5.66, 0.0], [-16.009, 0.0, 0.0], [-0.083, -2.755, 42.114]], "species": ["Co", "Co", "Co", "Co", "Co", "Co", "Si", "Si", "Si", "Si", "Si", "Si", "Si", "Si", "Si", "Si", "Si", "Si", "Co", "Co", "Co", "Co", "Co", "Co", "Co", "Co", "Be", "Be", "Be", "Be", "Te", "Te", "Te", "Te", "Te", "Be", "Te", "Te", "Te", "Be", "Be", "Be", "Be", "Be", "Be", "Be", "Te", "Te", "Te", "Te", "Te", "Te", "Te", "Te", "Be", "Be", "Be", "Be", "Te", "Te", "Te", "Te", "Be", "Be", "Be", "Be", "Te", "Te", "Te", "Te", "Be", "Be", "Be", "Be", "Te", "Te", "Te", "Te", "Be", "Be", "Be", "Be", "Te", "Te", "Te", "Te", "Be", "Be", "Be", "Be", "Te", "Te", "Te", "Te", "Be", "Be", "Be", "Be", "Te", "Te", "Te", "Te", "Be", "Be", "Be", "Be", "Te", "Te", "Te", "Te", "Be", "Be", "Be", "Be", "Be", "Be", "Te", "Te", "Be", "Te", "Be", "Te", "Be", "Be", "Te", "Te", "Be", "Te", "Be", "Te", "Te", "Te", "Te", "Te", "Be", "Be", "Si", "Co", "Co", "Co", "Co", "Co", "Co", "Co", "Si", "Si", "Si", "Si", "Si", "Si", "Si", "Si", "Si", "Si", "Si", "Si", "Co", "Co", "Co", "Co", "Co", "Co", "Si", "Si", "Si", "Si", "Si", "Si", "Si", "Si", "Si", "Si", "Si", "Si", "Co", "Co", "Co", "Co", "Co", "Co", "Si", "Si", "Si", "Si", "Si", "Si", "Si", "Si", "Si", "Si", "Si", "Si", "Co", "Co", "Co", "Co", "Co", "Co", "Si", "Si", "Si", "Si", "Si", "Si", "Si", "Si", "Si", "Si", "Si", "Si"], "cartesian_positions_angstrom": [[-2.95, 0.409, -16.249], [-0.241, 3.23, -16.211], [-11.014, 3.276, -16.212], [-13.625, 0.434, -16.132], [-8.299, 0.424, -16.21], [-5.621, 3.204, -16.26], [-4.317, 4.604, -15.053], [-6.932, 4.607, -15.029], [-1.608, 4.572, -14.953], [-9.64, 4.591, -14.948], [-14.959, 4.665, -14.897], [-12.332, 4.651, -14.888], [-9.7, 1.925, -14.9], [-1.58, 1.899, -14.895], [-6.867, 1.832, -14.912], [-4.339, 1.833, -14.898], [-12.306, 1.856, -14.801], [-14.955, 1.805, -14.776], [-10.874, 0.367, -13.728], [-2.997, 0.378, -13.753], [-0.37, 0.393, -13.673], [-3.008, 3.235, -13.712], [-8.248, 0.436, -13.688], [-8.22, 3.163, -13.689], [-13.694, 3.31, -13.554], [-5.649, 0.254, -13.63], [-15.215, 1.863, -12.419], [-9.547, 1.811, -12.421], [-1.597, 1.732, -12.406], [-7.014, 1.799, -12.388], [-11.758, 4.285, -12.118], [-15.788, 4.23, -12.03], [-4.008, 4.68, -11.964], [-7.369, 4.614, -11.916], [-14.034, 1.39, -10.149], [-12.042, 5.638, -10.092], [-9.99, 1.382, -10.041], [-6.01, 1.575, -10.019], [-1.917, 1.375, -9.975], [-15.916, 5.566, -9.895], [-3.995, 0.155, -9.836], [-7.948, 5.77, -9.761], [-14.003, 2.784, -8.064], [-10.039, 2.835, -8.031], [-1.975, 2.836, -8.004], [-6.012, 2.894, -7.961], [-12.029, 4.245, -8.049], [-3.996, 4.255, -7.982], [-15.982, 4.19, -7.946], [-8.021, 4.228, -7.947], [-14.008, 1.415, -6.004], [-10.006, 1.415, -6.004], [-6.004, 1.415, -6.004], [-2.001, 1.415, -6.004], [-12.007, 0.0, -6.004], [-8.005, 0.0, -6.004], [-4.002, 0.0, -6.004], [0.0, 0.0, -6.004], [-12.007, 4.245, -4.002], [-8.005, 4.245, -4.002], [-4.002, 4.245, -4.002], [0.0, 4.245, -4.002], [-10.006, 2.83, -4.002], [-6.004, 2.83, -4.002], [-2.001, 2.83, -4.002], [-14.008, 2.83, -4.002], [-10.006, 1.415, -2.001], [-6.004, 1.415, -2.001], [-2.001, 1.415, -2.001], [-14.008, 1.415, -2.001], [-8.005, 0.0, -2.001], [-4.002, 0.0, -2.001], [0.0, 0.0, -2.001], [-12.007, 0.0, -2.001], [-8.005, 4.245, 0.0], [-4.002, 4.245, 0.0], [0.0, 4.245, 0.0], [-12.007, 4.245, 0.0], [-6.004, 2.83, 0.0], [-2.001, 2.83, 0.0], [-14.008, 2.83, 0.0], [-10.006, 2.83, 0.0], [-6.004, 1.415, 2.001], [-2.001, 1.415, 2.001], [-14.008, 1.415, 2.001], [-10.006, 1.415, 2.001], [-4.002, 0.0, 2.001], [0.0, 0.0, 2.001], [-12.007, 0.0, 2.001], [-8.005, 0.0, 2.001], [-4.002, 4.245, 4.002], [0.0, 4.245, 4.002], [-12.007, 4.245, 4.002], [-8.005, 4.245, 4.002], [-2.001, 2.83, 4.002], [-14.008, 2.83, 4.002], [-10.006, 2.83, 4.002], [-6.004, 2.83, 4.002], [-2.001, 1.415, 6.004], [-14.008, 1.415, 6.004], [-10.006, 1.415, 6.004], [-6.004, 1.415, 6.004], [0.0, 0.0, 6.004], [-12.007, 0.0, 6.004], [-8.005, 0.0, 6.004], [-4.002, 0.0, 6.004], [-7.989, 4.252, 7.98], [-12.013, 4.229, 7.977], [-0.03, 4.231, 8.036], [-3.997, 4.267, 8.07], [-9.996, 2.85, 7.958], [-14.029, 2.838, 7.972], [-5.988, 2.837, 8.015], [-2.026, 2.801, 8.04], [-8.002, 5.706, 9.946], [-12.01, 5.677, 9.935], [-14.027, 1.339, 9.908], [-10.016, 1.429, 9.918], [-0.01, 5.614, 10.07], [-6.003, 1.466, 10.054], [-4.028, 5.67, 10.132], [-2.002, 1.404, 10.103], [-9.953, 3.037, 11.712], [-13.881, 2.689, 11.841], [-12.039, 4.242, 11.92], [-8.074, 4.481, 11.984], [-6.171, 3.026, 11.953], [-15.9, 4.09, 12.079], [-2.019, 2.826, 12.116], [-4.058, 4.276, 12.231], [-9.939, 1.986, 13.944], [-13.504, 1.377, 14.018], [-2.127, 1.414, 14.121], [-6.748, 1.874, 14.112], [-12.494, 4.624, 14.365], [-4.084, 5.58, 14.398], [-15.022, 4.822, 14.552], [-11.253, 0.617, 15.594], [-13.758, 3.3, 15.673], [-8.482, 3.238, 15.613], [-3.039, 3.236, 15.701], [-0.457, 0.381, 15.779], [-11.086, 3.365, 15.728], [-5.727, 0.501, 15.783], [-9.723, 4.858, 16.793], [-4.366, 4.71, 16.839], [-7.056, 4.627, 16.846], [-12.475, 4.805, 16.914], [-15.116, 1.883, 16.978], [-1.742, 4.621, 16.953], [-4.382, 1.894, 16.939], [-15.082, 4.699, 17.022], [-9.74, 1.858, 16.959], [-7.069, 2.026, 16.948], [-1.693, 1.979, 17.009], [-12.47, 1.913, 17.023], [-8.354, 0.498, 18.115], [-3.007, 0.488, 18.185], [-11.049, 3.351, 18.225], [-13.739, 0.481, 18.294], [-5.692, 3.309, 18.224], [-0.393, 3.32, 18.32], [-9.711, 1.911, 19.482], [-7.046, 4.743, 19.444], [-15.046, 1.918, 19.557], [-12.371, 4.724, 19.524], [-4.358, 1.891, 19.48], [-1.708, 4.776, 19.528], [-12.368, 1.948, 19.532], [-9.706, 4.767, 19.454], [-1.711, 1.851, 19.544], [-15.046, 4.72, 19.576], [-7.041, 1.901, 19.484], [-4.356, 4.743, 19.457], [-13.699, 3.32, 20.843], [-11.026, 0.506, 20.775], [-3.041, 3.315, 20.768], [-0.367, 0.485, 20.84], [-8.371, 3.326, 20.742], [-5.71, 0.482, 20.737], [-9.706, 4.727, 22.045], [-7.051, 1.89, 22.025], [-15.036, 4.744, 22.121], [-12.371, 1.876, 22.093], [-4.376, 4.744, 22.032], [-1.707, 1.934, 22.08], [-12.37, 4.784, 22.089], [-9.706, 1.941, 22.054], [-1.705, 4.702, 22.079], [-15.036, 1.898, 22.11], [-7.05, 4.754, 22.029], [-4.376, 1.887, 22.027], [-13.71, 0.492, 23.41], [-11.054, 3.335, 23.348], [-3.042, 0.486, 23.329], [-0.365, 3.313, 23.378], [-8.387, 0.497, 23.334], [-5.72, 3.308, 23.297], [-9.719, 1.915, 24.617], [-7.066, 4.698, 24.59], [-15.026, 1.947, 24.665], [-12.387, 4.71, 24.676], [-4.363, 1.93, 24.564], [-1.701, 4.752, 24.634], [-12.394, 1.967, 24.645], [-9.72, 4.755, 24.633], [-1.698, 1.877, 24.626], [-15.029, 4.699, 24.682], [-7.061, 1.932, 24.58], [-4.356, 4.689, 24.589]]}, "structure_relaxed_in_r2scan": {"lattice_angstrom": [[0.0, 5.66, 0.0], [-16.009, 0.0, 0.0], [-0.077, -2.76, 42.118]], "species": ["Co", "Co", "Co", "Co", "Co", "Co", "Si", "Si", "Si", "Si", "Si", "Si", "Si", "Si", "Si", "Si", "Si", "Si", "Co", "Co", "Co", "Co", "Co", "Co", "Co", "Co", "Be", "Be", "Be", "Be", "Te", "Te", "Te", "Te", "Te", "Be", "Te", "Te", "Te", "Be", "Be", "Be", "Be", "Be", "Be", "Be", "Te", "Te", "Te", "Te", "Te", "Te", "Te", "Te", "Be", "Be", "Be", "Be", "Te", "Te", "Te", "Te", "Be", "Be", "Be", "Be", "Te", "Te", "Te", "Te", "Be", "Be", "Be", "Be", "Te", "Te", "Te", "Te", "Be", "Be", "Be", "Be", "Te", "Te", "Te", "Te", "Be", "Be", "Be", "Be", "Te", "Te", "Te", "Te", "Be", "Be", "Be", "Be", "Te", "Te", "Te", "Te", "Be", "Be", "Be", "Be", "Te", "Te", "Te", "Te", "Be", "Be", "Be", "Be", "Be", "Be", "Te", "Te", "Be", "Te", "Be", "Te", "Be", "Be", "Te", "Te", "Be", "Te", "Be", "Te", "Te", "Te", "Te", "Te", "Be", "Be", "Si", "Co", "Co", "Co", "Co", "Co", "Co", "Co", "Si", "Si", "Si", "Si", "Si", "Si", "Si", "Si", "Si", "Si", "Si", "Si", "Co", "Co", "Co", "Co", "Co", "Co", "Si", "Si", "Si", "Si", "Si", "Si", "Si", "Si", "Si", "Si", "Si", "Si", "Co", "Co", "Co", "Co", "Co", "Co", "Si", "Si", "Si", "Si", "Si", "Si", "Si", "Si", "Si", "Si", "Si", "Si", "Co", "Co", "Co", "Co", "Co", "Co", "Si", "Si", "Si", "Si", "Si", "Si", "Si", "Si", "Si", "Si", "Si", "Si"], "cartesian_positions_angstrom": [[-2.978, 0.428, -16.236], [-0.242, 3.245, -16.2], [-11.019, 3.299, -16.19], [-13.64, 0.445, -16.151], [-8.294, 0.432, -16.179], [-5.631, 3.217, -16.208], [-4.304, 4.623, -15.045], [-6.954, 4.628, -15.018], [-1.614, 4.608, -14.964], [-9.647, 4.611, -14.931], [-14.959, 4.694, -14.911], [-12.349, 4.681, -14.882], [-9.702, 1.933, -14.879], [-1.582, 1.878, -14.898], [-6.859, 1.793, -14.899], [-4.316, 1.83, -14.892], [-12.343, 1.882, -14.811], [-14.964, 1.818, -14.784], [-10.902, 0.389, -13.725], [-3.024, 0.375, -13.739], [-0.364, 0.395, -13.679], [-2.977, 3.249, -13.701], [-8.244, 0.452, -13.666], [-8.194, 3.166, -13.668], [-13.726, 3.354, -13.541], [-5.681, 0.176, -13.53], [-15.222, 1.844, -12.444], [-9.498, 1.821, -12.432], [-1.58, 1.755, -12.432], [-7.02, 1.8, -12.398], [-11.802, 4.265, -12.137], [-15.79, 4.214, -12.032], [-3.998, 4.677, -11.938], [-7.402, 4.625, -11.895], [-14.036, 1.375, -10.133], [-12.037, 5.636, -10.1], [-9.979, 1.372, -10.046], [-5.998, 1.581, -10.012], [-1.919, 1.367, -9.976], [-15.925, 5.557, -9.904], [-3.996, 0.16, -9.816], [-7.922, 5.776, -9.755], [-14.0, 2.777, -8.066], [-10.033, 2.83, -8.033], [-1.966, 2.827, -8.005], [-6.004, 2.9, -7.957], [-12.024, 4.24, -8.056], [-3.987, 4.256, -7.976], [-15.979, 4.19, -7.95], [-8.017, 4.232, -7.946], [-14.008, 1.415, -6.004], [-10.006, 1.415, -6.004], [-6.004, 1.415, -6.004], [-2.001, 1.415, -6.004], [-12.007, 0.0, -6.004], [-8.005, 0.0, -6.004], [-4.002, 0.0, -6.004], [0.0, 0.0, -6.004], [-12.007, 4.245, -4.002], [-8.005, 4.245, -4.002], [-4.002, 4.245, -4.002], [0.0, 4.245, -4.002], [-10.006, 2.83, -4.002], [-6.004, 2.83, -4.002], [-2.001, 2.83, -4.002], [-14.008, 2.83, -4.002], [-10.006, 1.415, -2.001], [-6.004, 1.415, -2.001], [-2.001, 1.415, -2.001], [-14.008, 1.415, -2.001], [-8.005, 0.0, -2.001], [-4.002, 0.0, -2.001], [0.0, 0.0, -2.001], [-12.007, 0.0, -2.001], [-8.005, 4.245, 0.0], [-4.002, 4.245, 0.0], [0.0, 4.245, 0.0], [-12.007, 4.245, 0.0], [-6.004, 2.83, 0.0], [-2.001, 2.83, 0.0], [-14.008, 2.83, 0.0], [-10.006, 2.83, 0.0], [-6.004, 1.415, 2.001], [-2.001, 1.415, 2.001], [-14.008, 1.415, 2.001], [-10.006, 1.415, 2.001], [-4.002, 0.0, 2.001], [0.0, 0.0, 2.001], [-12.007, 0.0, 2.001], [-8.005, 0.0, 2.001], [-4.002, 4.245, 4.002], [0.0, 4.245, 4.002], [-12.007, 4.245, 4.002], [-8.005, 4.245, 4.002], [-2.001, 2.83, 4.002], [-14.008, 2.83, 4.002], [-10.006, 2.83, 4.002], [-6.004, 2.83, 4.002], [-2.001, 1.415, 6.004], [-14.008, 1.415, 6.004], [-10.006, 1.415, 6.004], [-6.004, 1.415, 6.004], [0.0, 0.0, 6.004], [-12.007, 0.0, 6.004], [-8.005, 0.0, 6.004], [-4.002, 0.0, 6.004], [-7.996, 4.253, 7.976], [-12.017, 4.228, 7.971], [-0.033, 4.228, 8.027], [-4.003, 4.266, 8.065], [-10.003, 2.849, 7.963], [-14.03, 2.834, 7.979], [-5.994, 2.839, 8.018], [-2.028, 2.807, 8.04], [-8.01, 5.705, 9.943], [-12.015, 5.664, 9.936], [-14.03, 1.331, 9.909], [-10.026, 1.425, 9.919], [-0.017, 5.618, 10.052], [-6.016, 1.469, 10.052], [-4.04, 5.676, 10.12], [-2.016, 1.402, 10.097], [-9.971, 3.018, 11.719], [-13.909, 2.682, 11.844], [-12.055, 4.223, 11.905], [-8.097, 4.474, 11.969], [-6.18, 3.039, 11.955], [-15.924, 4.07, 12.054], [-2.05, 2.817, 12.115], [-4.075, 4.286, 12.222], [-9.98, 1.979, 13.936], [-13.604, 1.338, 14.017], [-2.163, 1.404, 14.136], [-6.701, 1.858, 14.092], [-12.495, 4.602, 14.36], [-4.14, 5.571, 14.435], [-15.02, 4.751, 14.519], [-11.275, 0.61, 15.606], [-13.748, 3.284, 15.666], [-8.464, 3.196, 15.554], [-3.011, 3.25, 15.686], [-0.381, 0.406, 15.725], [-11.062, 3.351, 15.719], [-5.774, 0.49, 15.811], [-9.726, 4.837, 16.798], [-4.339, 4.733, 16.827], [-7.048, 4.574, 16.853], [-12.467, 4.77, 16.909], [-15.088, 1.917, 16.986], [-1.697, 4.676, 16.933], [-4.363, 1.892, 16.946], [-15.057, 4.71, 17.006], [-9.747, 1.847, 16.94], [-7.052, 2.054, 16.922], [-1.67, 1.958, 16.982], [-12.463, 1.942, 17.023], [-8.301, 0.496, 18.062], [-2.991, 0.504, 18.186], [-11.027, 3.36, 18.215], [-13.721, 0.489, 18.284], [-5.676, 3.308, 18.216], [-0.388, 3.337, 18.286], [-9.676, 1.912, 19.462], [-7.022, 4.747, 19.446], [-15.033, 1.936, 19.538], [-12.349, 4.731, 19.51], [-4.342, 1.898, 19.484], [-1.698, 4.777, 19.518], [-12.351, 1.944, 19.518], [-9.674, 4.772, 19.442], [-1.69, 1.876, 19.526], [-15.038, 4.719, 19.55], [-7.027, 1.904, 19.483], [-4.348, 4.753, 19.46], [-13.678, 3.331, 20.828], [-10.991, 0.511, 20.763], [-3.021, 3.323, 20.772], [-0.342, 0.499, 20.828], [-8.357, 3.333, 20.751], [-5.693, 0.494, 20.753], [-9.696, 4.723, 22.055], [-7.043, 1.895, 22.038], [-15.024, 4.741, 22.106], [-12.356, 1.882, 22.081], [-4.365, 4.735, 22.045], [-1.694, 1.926, 22.084], [-12.352, 4.791, 22.081], [-9.693, 1.951, 22.059], [-1.697, 4.728, 22.078], [-15.026, 1.922, 22.098], [-7.042, 4.759, 22.04], [-4.37, 1.914, 22.041], [-13.7, 0.503, 23.38], [-11.043, 3.34, 23.357], [-3.038, 0.496, 23.338], [-0.362, 3.331, 23.366], [-8.386, 0.5, 23.337], [-5.724, 3.326, 23.316], [-9.711, 1.924, 24.639], [-7.058, 4.723, 24.613], [-15.031, 1.94, 24.655], [-12.381, 4.729, 24.673], [-4.375, 1.919, 24.582], [-1.704, 4.744, 24.644], [-12.393, 1.96, 24.642], [-9.722, 4.764, 24.653], [-1.7, 1.903, 24.636], [-15.025, 4.72, 24.667], [-7.053, 1.925, 24.597], [-4.368, 4.723, 24.602]]}}, {"contact_face": "(110)", "contact_strains_percent": [6.5, 6.5], "area_angstrom2": 45.3, "formula": "Be26Co16Si32Te26", "electron_barrier_eV": 1.56, "hole_barrier_eV": 0.85, "interface_energy_J_per_m2": 1.41, "k_mesh": [4, 4, 1], "largest_force_eV_per_angstrom": 0.087, "relaxation_settled": true, "thickest_mixed_layer_angstrom": 0.0, "contact_atoms": 48, "contact_atoms_over_3.6_angstrom_from_the_semiconductors": 36, "structure_from_the_learned_potential": {"lattice_angstrom": [[4.002, 5.66, 0.0], [-4.002, 5.66, 0.0], [-2.035, -2.842, 40.382]], "species": ["Si", "Si", "Co", "Co", "Si", "Si", "Si", "Si", "Co", "Co", "Si", "Si", "Be", "Be", "Te", "Te", "Te", "Te", "Be", "Be", "Be", "Be", "Te", "Te", "Te", "Te", "Be", "Be", "Te", "Te", "Be", "Be", "Te", "Te", "Be", "Be", "Te", "Te", "Be", "Be", "Te", "Te", "Be", "Be", "Te", "Te", "Be", "Be", "Te", "Te", "Be", "Be", "Te", "Te", "Be", "Be", "Be", "Be", "Te", "Te", "Te", "Te", "Be", "Be", "Si", "Si", "Co", "Co", "Si", "Si", "Si", "Si", "Co", "Co", "Si", "Si", "Co", "Co", "Si", "Si", "Si", "Si", "Co", "Co", "Si", "Si", "Si", "Si", "Co", "Co", "Si", "Si", "Si", "Si", "Co", "Co", "Si", "Si", "Si", "Si"], "cartesian_positions_angstrom": [[0.02, 10.002, -15.884], [0.02, 4.342, -15.884], [-1.983, 3.066, -15.824], [2.019, 3.066, -15.824], [0.022, 1.731, -15.755], [0.022, 7.391, -15.754], [2.024, 4.741, -14.338], [-1.978, 4.741, -14.338], [0.022, 5.79, -14.119], [4.025, 5.791, -14.119], [2.021, 7.236, -14.014], [-1.981, 7.236, -14.014], [2.004, 8.392, -12.068], [-1.999, 8.392, -12.068], [0.003, 4.257, -11.986], [0.003, 9.917, -11.987], [2.003, 7.074, -10.015], [-2.0, 7.075, -10.015], [0.001, 5.677, -9.982], [0.002, 11.336, -9.982], [-2.001, 8.487, -8.002], [2.002, 8.487, -8.002], [0.001, 4.242, -8.006], [0.002, 9.902, -8.006], [-2.001, 7.075, -6.004], [2.001, 7.075, -6.004], [-4.002, 5.66, -6.004], [0.0, 5.66, -6.004], [0.0, 9.905, -4.002], [0.0, 4.245, -4.002], [-2.001, 8.49, -4.002], [-2.001, 2.83, -4.002], [-2.001, 7.075, -2.001], [2.001, 7.075, -2.001], [0.0, 0.0, -2.001], [0.0, 5.66, -2.001], [0.0, 9.905, 0.0], [0.0, 4.245, 0.0], [2.001, 2.83, 0.0], [-2.001, 2.83, 0.0], [-2.001, 7.075, 2.001], [2.001, 7.075, 2.001], [-4.002, 5.66, 2.001], [0.0, 5.66, 2.001], [0.0, 9.905, 4.002], [0.0, 4.245, 4.002], [2.001, 2.83, 4.002], [-2.001, 2.83, 4.002], [-2.001, 7.075, 6.004], [2.001, 7.075, 6.004], [-4.002, 5.66, 6.004], [0.0, 5.66, 6.004], [-0.002, 4.239, 8.004], [-0.002, 9.898, 8.003], [1.998, 8.483, 8.004], [-2.005, 8.483, 8.003], [-0.005, 5.672, 9.98], [-0.004, 11.333, 9.979], [-2.005, 7.072, 10.016], [1.997, 7.071, 10.016], [-0.005, 4.259, 11.99], [-0.005, 9.92, 11.99], [-2.006, 8.392, 12.071], [1.996, 8.392, 12.07], [-2.013, 7.233, 14.021], [1.989, 7.233, 14.021], [-0.014, 5.785, 14.127], [3.988, 5.785, 14.127], [1.987, 4.733, 14.342], [-2.015, 4.732, 14.342], [-0.013, 7.384, 15.763], [-0.012, 1.724, 15.763], [-2.015, 3.059, 15.832], [1.987, 3.059, 15.832], [-0.013, 4.335, 15.892], [-0.013, 9.995, 15.893], [-0.016, 5.892, 17.61], [-0.016, 0.232, 17.61], [-2.015, 7.177, 17.586], [1.987, 7.177, 17.586], [-2.015, 4.591, 17.602], [1.987, 4.591, 17.602], [-2.017, 3.058, 19.34], [1.985, 3.058, 19.34], [-0.014, 9.996, 19.33], [-0.014, 4.336, 19.33], [-0.014, 7.446, 19.327], [-0.014, 1.786, 19.327], [-0.016, 5.887, 21.047], [-0.016, 0.227, 21.047], [-2.015, 7.165, 21.06], [1.987, 7.165, 21.06], [-2.015, 4.614, 21.064], [1.987, 4.614, 21.064], [-2.018, 3.059, 22.778], [1.985, 3.059, 22.778], [-0.014, 10.005, 22.804], [-0.014, 4.345, 22.805], [-0.014, 7.416, 22.79], [-0.014, 1.756, 22.79]]}, "structure_relaxed_in_r2scan": {"lattice_angstrom": [[4.002, 5.66, 0.0], [-4.002, 5.66, 0.0], [-2.035, -2.863, 40.379]], "species": ["Si", "Si", "Co", "Co", "Si", "Si", "Si", "Si", "Co", "Co", "Si", "Si", "Be", "Be", "Te", "Te", "Te", "Te", "Be", "Be", "Be", "Be", "Te", "Te", "Te", "Te", "Be", "Be", "Te", "Te", "Be", "Be", "Te", "Te", "Be", "Be", "Te", "Te", "Be", "Be", "Te", "Te", "Be", "Be", "Te", "Te", "Be", "Be", "Te", "Te", "Be", "Be", "Te", "Te", "Be", "Be", "Be", "Be", "Te", "Te", "Te", "Te", "Be", "Be", "Si", "Si", "Co", "Co", "Si", "Si", "Si", "Si", "Co", "Co", "Si", "Si", "Co", "Co", "Si", "Si", "Si", "Si", "Co", "Co", "Si", "Si", "Si", "Si", "Co", "Co", "Si", "Si", "Si", "Si", "Co", "Co", "Si", "Si", "Si", "Si"], "cartesian_positions_angstrom": [[0.019, 10.047, -15.921], [0.019, 4.386, -15.921], [-1.982, 3.106, -15.822], [2.02, 3.106, -15.822], [0.02, 1.738, -15.76], [0.019, 7.398, -15.76], [2.021, 4.78, -14.349], [-1.981, 4.78, -14.349], [0.02, 5.795, -14.112], [4.022, 5.795, -14.112], [2.02, 7.263, -14.019], [-1.983, 7.263, -14.019], [2.004, 8.357, -12.05], [-1.998, 8.357, -12.05], [0.003, 4.228, -11.972], [0.003, 9.888, -11.973], [2.003, 7.061, -9.991], [-1.999, 7.062, -9.991], [0.001, 5.664, -9.983], [0.002, 11.324, -9.983], [-2.0, 8.484, -8.001], [2.002, 8.484, -8.001], [0.001, 4.237, -7.998], [0.001, 9.897, -7.998], [-2.001, 7.075, -6.004], [2.001, 7.075, -6.004], [-4.002, 5.66, -6.004], [0.0, 5.66, -6.004], [0.0, 9.905, -4.002], [0.0, 4.245, -4.002], [-2.001, 8.49, -4.002], [-2.001, 2.83, -4.002], [-2.001, 7.075, -2.001], [2.001, 7.075, -2.001], [0.0, 0.0, -2.001], [0.0, 5.66, -2.001], [0.0, 9.905, 0.0], [0.0, 4.245, 0.0], [2.001, 2.83, 0.0], [-2.001, 2.83, 0.0], [-2.001, 7.075, 2.001], [2.001, 7.075, 2.001], [-4.002, 5.66, 2.001], [0.0, 5.66, 2.001], [0.0, 9.905, 4.002], [0.0, 4.245, 4.002], [2.001, 2.83, 4.002], [-2.001, 2.83, 4.002], [-2.001, 7.075, 6.004], [2.001, 7.075, 6.004], [-4.002, 5.66, 6.004], [0.0, 5.66, 6.004], [-0.002, 4.235, 8.0], [-0.002, 9.895, 8.0], [1.999, 8.482, 8.003], [-2.003, 8.482, 8.003], [-0.004, 5.659, 9.987], [-0.004, 11.319, 9.987], [-2.005, 7.057, 9.993], [1.997, 7.056, 9.993], [-0.006, 4.219, 11.977], [-0.006, 9.879, 11.977], [-2.007, 8.347, 12.055], [1.995, 8.347, 12.055], [-2.014, 7.247, 14.024], [1.988, 7.247, 14.024], [-0.014, 5.777, 14.12], [3.989, 5.777, 14.12], [1.987, 4.762, 14.357], [-2.015, 4.762, 14.357], [-0.014, 7.379, 15.768], [-0.014, 1.718, 15.768], [-2.015, 3.085, 15.83], [1.987, 3.085, 15.83], [-0.014, 4.365, 15.928], [-0.014, 10.025, 15.928], [-0.014, 5.916, 17.642], [-0.014, 0.256, 17.642], [-2.016, 7.208, 17.588], [1.987, 7.208, 17.588], [-2.016, 4.584, 17.619], [1.986, 4.584, 17.619], [-2.016, 3.068, 19.388], [1.986, 3.068, 19.388], [-0.015, 9.995, 19.324], [-0.015, 4.335, 19.324], [-0.015, 7.481, 19.328], [-0.015, 1.821, 19.328], [-0.015, 5.896, 20.999], [-0.015, 0.236, 20.999], [-2.016, 7.163, 21.061], [1.986, 7.163, 21.061], [-2.016, 4.649, 21.06], [1.986, 4.649, 21.06], [-2.016, 3.079, 22.745], [1.986, 3.079, 22.745], [-0.015, 10.032, 22.796], [-0.015, 4.372, 22.796], [-0.016, 7.406, 22.769], [-0.016, 1.746, 22.769]]}}, {"contact_face": "(110)", "contact_strains_percent": [6.5, 6.5], "area_angstrom2": 68.0, "formula": "Be37Co24Si48Te39", "electron_barrier_eV": 1.84, "hole_barrier_eV": 0.57, "interface_energy_J_per_m2": 1.53, "k_mesh": [4, 4, 1], "largest_force_eV_per_angstrom": 0.107, "relaxation_settled": true, "thickest_mixed_layer_angstrom": 0.0, "contact_atoms": 72, "contact_atoms_over_3.6_angstrom_from_the_semiconductors": 54, "structure_from_the_learned_potential": {"lattice_angstrom": [[4.002, 5.66, 0.0], [-8.005, 5.66, 0.0], [-4.688, -0.951, 40.257]], "species": ["Si", "Si", "Co", "Si", "Si", "Si", "Si", "Co", "Co", "Co", "Si", "Si", "Si", "Si", "Co", "Co", "Si", "Si", "Be", "Be", "Te", "Te", "Te", "Te", "Te", "Te", "Be", "Be", "Be", "Be", "Be", "Be", "Te", "Te", "Te", "Te", "Te", "Te", "Be", "Be", "Be", "Te", "Te", "Te", "Be", "Be", "Be", "Te", "Te", "Te", "Be", "Be", "Be", "Te", "Te", "Te", "Be", "Be", "Be", "Te", "Te", "Te", "Be", "Be", "Be", "Te", "Te", "Te", "Be", "Be", "Be", "Te", "Te", "Te", "Be", "Be", "Be", "Te", "Te", "Te", "Be", "Be", "Be", "Be", "Be", "Be", "Te", "Te", "Te", "Te", "Te", "Te", "Be", "Be", "Si", "Si", "Co", "Co", "Si", "Si", "Si", "Si", "Co", "Co", "Co", "Si", "Si", "Si", "Si", "Co", "Si", "Si", "Co", "Co", "Co", "Si", "Si", "Si", "Si", "Si", "Si", "Co", "Co", "Co", "Si", "Si", "Si", "Si", "Si", "Si", "Co", "Co", "Co", "Si", "Si", "Si", "Si", "Si", "Si", "Co", "Co", "Co", "Si", "Si", "Si", "Si", "Si", "Si"], "cartesian_positions_angstrom": [[-0.633, 2.214, -15.804], [0.192, 6.76, -15.784], [-0.222, 4.496, -15.822], [-2.199, 5.924, -15.8], [1.728, 3.035, -15.781], [-3.489, 9.732, -15.763], [-4.981, 4.944, -15.754], [-6.872, 6.357, -15.722], [-1.616, 8.268, -15.696], [1.801, 7.349, -14.291], [-1.693, 3.952, -14.207], [-4.04, 3.083, -14.182], [-3.101, 7.657, -14.15], [1.233, 5.066, -14.137], [-4.941, 9.16, -14.057], [-3.547, 5.429, -14.053], [-5.437, 6.929, -14.017], [3.597, 5.893, -14.059], [-2.088, 2.577, -12.186], [-5.874, 8.488, -12.088], [-3.675, 10.066, -12.015], [-3.871, 4.254, -11.832], [0.069, 4.171, -11.87], [-2.014, 7.145, -10.103], [-5.963, 7.114, -10.044], [1.99, 7.052, -10.037], [-4.022, 11.383, -9.949], [-0.086, 5.725, -9.948], [-3.947, 5.759, -9.835], [-1.998, 8.432, -8.048], [-5.997, 8.514, -8.008], [-2.005, 2.832, -8.015], [-3.982, 9.909, -8.008], [-0.006, 4.243, -8.002], [-4.011, 4.221, -7.972], [-2.001, 7.075, -6.004], [-6.004, 7.075, -6.004], [-2.001, 1.415, -6.004], [-4.002, 5.66, -6.004], [-8.005, 5.66, -6.004], [0.0, 5.66, -6.004], [-4.002, 4.245, -4.002], [-4.002, 9.905, -4.002], [0.0, 4.245, -4.002], [-2.001, 8.49, -4.002], [-6.004, 8.49, -4.002], [-2.001, 2.83, -4.002], [-2.001, 7.075, -2.001], [-6.004, 7.075, -2.001], [-2.001, 1.415, -2.001], [-4.002, 5.66, -2.001], [-8.005, 5.66, -2.001], [0.0, 5.66, -2.001], [-4.002, 4.245, 0.0], [-4.002, 9.905, 0.0], [0.0, 4.245, 0.0], [-2.001, 8.49, 0.0], [-6.004, 8.49, 0.0], [-2.001, 2.83, 0.0], [-2.001, 7.075, 2.001], [-6.004, 7.075, 2.001], [-2.001, 1.415, 2.001], [-4.002, 5.66, 2.001], [-8.005, 5.66, 2.001], [0.0, 5.66, 2.001], [-4.002, 4.245, 4.002], [-4.002, 9.905, 4.002], [0.0, 4.245, 4.002], [-2.001, 8.49, 4.002], [-6.004, 8.49, 4.002], [-2.001, 2.83, 4.002], [-2.001, 7.075, 6.004], [-6.004, 7.075, 6.004], [-2.001, 1.415, 6.004], [-4.002, 5.66, 6.004], [-8.005, 5.66, 6.004], [0.0, 5.66, 6.004], [-0.017, 4.221, 7.973], [-4.013, 9.901, 7.998], [-3.988, 4.249, 8.009], [-2.0, 8.511, 8.008], [-6.015, 8.492, 8.014], [-2.006, 2.771, 8.049], [0.043, 5.753, 9.84], [3.904, 5.722, 9.945], [-4.035, 5.728, 9.947], [-6.03, 7.052, 10.034], [-1.972, 7.111, 10.046], [1.976, 7.141, 10.104], [-3.951, 9.832, 11.866], [0.111, 4.248, 11.838], [-3.701, 4.398, 12.012], [-1.879, 8.505, 12.076], [-6.098, 8.244, 12.182], [-4.434, 5.887, 14.059], [-1.45, 6.924, 14.022], [0.435, 5.426, 14.061], [-0.961, 9.15, 14.057], [-6.794, 5.059, 14.137], [0.884, 7.652, 14.155], [-0.062, 3.081, 14.192], [2.282, 3.948, 14.212], [-6.228, 7.346, 14.286], [-1.636, 2.602, 15.711], [-2.894, 6.352, 15.71], [-1.007, 4.937, 15.756], [-3.509, 4.069, 15.763], [-2.301, 8.688, 15.78], [1.789, 5.918, 15.804], [-4.247, 10.151, 15.822], [0.175, 1.093, 15.79], [-4.662, 7.868, 15.804], [0.393, 5.425, 17.599], [-0.915, 9.2, 17.574], [-6.258, 7.316, 17.381], [-6.778, 4.986, 17.542], [-0.178, 3.122, 17.514], [-1.494, 6.875, 17.529], [2.279, 3.985, 17.541], [0.966, 7.753, 17.538], [-4.339, 5.85, 17.509], [-2.95, 6.375, 19.27], [-4.254, 10.148, 19.274], [-1.572, 2.587, 19.278], [1.908, 5.959, 19.267], [-3.46, 4.056, 19.278], [-4.843, 7.815, 19.228], [-1.098, 4.907, 19.274], [-2.403, 8.672, 19.273], [0.349, 1.155, 19.23], [-6.238, 7.308, 20.99], [0.387, 5.431, 20.953], [-0.92, 9.196, 20.993], [-1.524, 6.872, 21.028], [-6.764, 5.013, 20.986], [-0.106, 3.111, 20.981], [-4.331, 5.872, 21.037], [2.262, 3.965, 20.971], [0.928, 7.729, 20.989], [-1.578, 2.594, 22.68], [-2.914, 6.368, 22.883], [-4.275, 10.141, 22.656], [-4.847, 7.837, 22.751], [1.839, 5.927, 22.719], [-3.437, 4.042, 22.718], [0.304, 1.148, 22.724], [-0.988, 4.906, 22.742], [-2.394, 8.701, 22.723]]}, "structure_relaxed_in_r2scan": {"lattice_angstrom": [[4.002, 5.66, 0.0], [-8.005, 5.66, 0.0], [-4.671, -0.944, 40.276]], "species": ["Si", "Si", "Co", "Si", "Si", "Si", "Si", "Co", "Co", "Co", "Si", "Si", "Si", "Si", "Co", "Co", "Si", "Si", "Be", "Be", "Te", "Te", "Te", "Te", "Te", "Te", "Be", "Be", "Be", "Be", "Be", "Be", "Te", "Te", "Te", "Te", "Te", "Te", "Be", "Be", "Be", "Te", "Te", "Te", "Be", "Be", "Be", "Te", "Te", "Te", "Be", "Be", "Be", "Te", "Te", "Te", "Be", "Be", "Be", "Te", "Te", "Te", "Be", "Be", "Be", "Te", "Te", "Te", "Be", "Be", "Be", "Te", "Te", "Te", "Be", "Be", "Be", "Te", "Te", "Te", "Be", "Be", "Be", "Be", "Be", "Be", "Te", "Te", "Te", "Te", "Te", "Te", "Be", "Be", "Si", "Si", "Co", "Co", "Si", "Si", "Si", "Si", "Co", "Co", "Co", "Si", "Si", "Si", "Si", "Co", "Si", "Si", "Co", "Co", "Co", "Si", "Si", "Si", "Si", "Si", "Si", "Co", "Co", "Co", "Si", "Si", "Si", "Si", "Si", "Si", "Co", "Co", "Co", "Si", "Si", "Si", "Si", "Si", "Si", "Co", "Co", "Co", "Si", "Si", "Si", "Si", "Si", "Si"], "cartesian_positions_angstrom": [[-0.645, 2.215, -15.8], [0.178, 6.743, -15.777], [-0.242, 4.486, -15.801], [-2.214, 5.919, -15.829], [1.717, 3.04, -15.787], [-3.548, 9.719, -15.772], [-4.985, 4.92, -15.779], [-6.881, 6.343, -15.714], [-1.641, 8.272, -15.715], [1.78, 7.356, -14.308], [-1.738, 3.942, -14.208], [-4.059, 3.087, -14.201], [-3.119, 7.645, -14.163], [1.219, 5.063, -14.12], [-4.955, 9.123, -14.045], [-3.554, 5.422, -14.076], [-5.443, 6.914, -14.036], [3.567, 5.868, -14.06], [-2.109, 2.538, -12.202], [-5.85, 8.53, -12.044], [-3.691, 10.06, -12.003], [-3.878, 4.228, -11.839], [0.102, 4.234, -11.867], [-1.995, 7.137, -10.074], [-5.945, 7.104, -10.028], [2.011, 7.065, -10.025], [-4.003, 11.393, -9.935], [-0.054, 5.736, -9.912], [-3.934, 5.763, -9.833], [-1.997, 8.441, -8.035], [-5.989, 8.514, -8.001], [-1.996, 2.84, -8.009], [-3.98, 9.911, -8.007], [0.006, 4.244, -7.989], [-4.006, 4.224, -7.975], [-2.001, 7.075, -6.004], [-6.004, 7.075, -6.004], [-2.001, 1.415, -6.004], [-4.002, 5.66, -6.004], [-8.005, 5.66, -6.004], [0.0, 5.66, -6.004], [-4.002, 4.245, -4.002], [-4.002, 9.905, -4.002], [0.0, 4.245, -4.002], [-2.001, 8.49, -4.002], [-6.004, 8.49, -4.002], [-2.001, 2.83, -4.002], [-2.001, 7.075, -2.001], [-6.004, 7.075, -2.001], [-2.001, 1.415, -2.001], [-4.002, 5.66, -2.001], [-8.005, 5.66, -2.001], [0.0, 5.66, -2.001], [-4.002, 4.245, 0.0], [-4.002, 9.905, 0.0], [0.0, 4.245, 0.0], [-2.001, 8.49, 0.0], [-6.004, 8.49, 0.0], [-2.001, 2.83, 0.0], [-2.001, 7.075, 2.001], [-6.004, 7.075, 2.001], [-2.001, 1.415, 2.001], [-4.002, 5.66, 2.001], [-8.005, 5.66, 2.001], [0.0, 5.66, 2.001], [-4.002, 4.245, 4.002], [-4.002, 9.905, 4.002], [0.0, 4.245, 4.002], [-2.001, 8.49, 4.002], [-6.004, 8.49, 4.002], [-2.001, 2.83, 4.002], [-2.001, 7.075, 6.004], [-6.004, 7.075, 6.004], [-2.001, 1.415, 6.004], [-4.002, 5.66, 6.004], [-8.005, 5.66, 6.004], [0.0, 5.66, 6.004], [-0.008, 4.223, 7.973], [-4.0, 9.903, 7.988], [-3.984, 4.25, 8.005], [-1.991, 8.514, 8.001], [-6.002, 8.5, 8.008], [-2.001, 2.781, 8.035], [0.062, 5.76, 9.831], [3.94, 5.736, 9.909], [-4.009, 5.732, 9.932], [-6.001, 7.063, 10.021], [-1.948, 7.101, 10.024], [2.0, 7.137, 10.072], [-3.909, 9.888, 11.859], [0.118, 4.224, 11.835], [-3.704, 4.394, 11.995], [-1.857, 8.522, 12.041], [-6.106, 8.204, 12.195], [-4.455, 5.861, 14.051], [-1.456, 6.91, 14.023], [0.431, 5.418, 14.068], [-0.967, 9.122, 14.043], [-6.801, 5.056, 14.113], [0.865, 7.642, 14.157], [-0.075, 3.086, 14.2], [2.248, 3.938, 14.201], [-6.238, 7.354, 14.303], [-1.656, 2.605, 15.712], [-2.891, 6.338, 15.705], [-0.984, 4.927, 15.785], [-3.546, 4.064, 15.756], [-2.306, 8.69, 15.772], [1.768, 5.911, 15.826], [-4.26, 10.143, 15.791], [0.158, 1.077, 15.766], [-4.663, 7.869, 15.797], [0.401, 5.422, 17.645], [-0.939, 9.197, 17.569], [-6.271, 7.31, 17.326], [-6.834, 4.976, 17.533], [-0.202, 3.109, 17.502], [-1.499, 6.879, 17.512], [2.321, 3.98, 17.54], [0.98, 7.758, 17.541], [-4.357, 5.832, 17.49], [-2.972, 6.368, 19.254], [-4.246, 10.149, 19.336], [-1.567, 2.589, 19.306], [1.931, 5.967, 19.276], [-3.489, 4.052, 19.274], [-4.885, 7.805, 19.208], [-1.134, 4.9, 19.27], [-2.404, 8.661, 19.275], [0.39, 1.159, 19.226], [-6.226, 7.314, 21.006], [0.37, 5.426, 20.905], [-0.922, 9.192, 20.989], [-1.575, 6.862, 21.045], [-6.747, 5.028, 21.002], [-0.112, 3.102, 20.991], [-4.301, 5.873, 21.056], [2.248, 3.953, 20.985], [0.916, 7.726, 20.99], [-1.593, 2.595, 22.675], [-2.909, 6.361, 22.94], [-4.272, 10.147, 22.648], [-4.846, 7.842, 22.779], [1.804, 5.921, 22.729], [-3.461, 4.039, 22.74], [0.302, 1.151, 22.738], [-0.966, 4.907, 22.751], [-2.363, 8.69, 22.741]]}}], "notes_on_the_results": {"notes": ["in cell 1 the two interfaces together are rich in the semiconductor's anions, as the search could choose among a face's endings and add atoms; a real contact with fewer to draw on could have another barrier", "the search could add or remove atoms at the chemical potentials given, as if from a reservoir, and the interface energy includes what that gained; had the two crystals been their only source, with pure elements left over, the same cells would give 1.97 J/m², or less if those elements reacted in turn"]}, "run_times": ["structure search with the learned potential PET-MAD, 4 runs (100 to 210 atoms): 498 to 1,077 s each on 16 vCPUs (AMD EPYC, Intel Xeon).", "r²SCAN relaxation in our DFT code, 4 runs (100 to 210 atoms): 53 to 360 s each on 16 vCPUs (AMD EPYC).", "r²SCAN single point in our DFT code (196 atoms): 3,939 s on 16 vCPUs (Intel Xeon).", "r²SCAN single point in our DFT code (210 atoms): 373 s on 60 vCPUs (AMD EPYC).", "r²SCAN single point in our DFT code, 2 runs (100 to 148 atoms): 101 to 220 s each on 16 vCPUs (Intel Xeon)."]}